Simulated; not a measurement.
{"formula": "MgPd2Ga8", "space_group": "C2/m", "property": "optical response and colour of a metal", "method": {"name": "r²SCAN", "program": "dft", "known_error": "In our tests on 21 metals, its reflectance near 633 nm missed the measured one by 4 percentage points in the median, but by 19 to 28 in copper, TiN and AuAl₂, and in an earlier test by 38 in VN."}, "notes": ["The spectrum is that of independent particles, without local fields or spin–orbit coupling. The free electrons' damping isn't calculated, but taken as 0.1 eV. The transitions between bands are smeared by 0.1 eV, and their lifetimes, which would smooth peaks and dips, are left out.", "A reflectance is a flat surface's at normal incidence, and the colour is that of its mirror reflection in daylight. They and ε are means over polarisations. The film is free-standing and has that mean ε, and the sunlight is AM1.5G. The sphere is far smaller than the wavelength, and a value for a range is a mean over photon energy.", "The lowest plasmon is taken as the first energy at which ε₁ rises through zero with an ε₂ under 2, or under 5 if that zero is sharp. The strongest peak of energy loss can lie far higher. Over 8 eV ε₁ often grazes zero, so the plasmon can be many eV wide, and another zero could have counted. Its energy hasn't been tested against measurement."], "structure": {"cell": {"a": 11.445, "b": 7.066, "c": 5.054, "beta": 101.39}, "sites": [["Mg", "2a", 0, 0, 0], ["Pd", "4i", 0.2204, 0, 0.3082], ["Ga", "4i", 0.2134, 0, 0.8018], ["Ga", "4i", 0.4188, 0, 0.1413], ["Ga", "8j", 0.1031, 0.2881, 0.4086]], "relaxed_in": "r²SCAN", "starting_structure": "a calculated one from the Alexandria database"}, "values": {"unscreened_plasma_energy_of_free_electrons_eV": 5.05, "least_unscreened_plasma_energy_over_polarisations_eV": 4.1, "polarisation_of_plasmon_and_onset": "in the direction in which the crystal conducts best", "lowest_plasmon_eV": 13.5, "interband_onset_eV": null, "reflectance_percent": {"450 nm": 71, "550 nm": 71, "633 nm": 70, "650 nm": 70}, "permittivity_at_633_nm": {"ε1": -14, "ε2": 30}, "interband_ε2": {"0.5 eV": 117, "0.75 eV": 77, "1 eV": 58, "1.25 eV": 50, "1.5 eV": 39, "2 eV": 29, "3 eV": 13, "5 eV": 5.1}, "plasmonic_quality_−ε1/ε2_at_633_nm": 0.46, "colour_CIELAB": {"L*": 87, "a*": 0, "b*": -1, "C*": 1}, "sunlight_absorbed_by_an_opaque_piece_percent": 27, "daylight_through_a_10_nm_film_percent": 14, "width_of_hyperbolic_range_eV": 0.0, "absorption_of_a_small_sphere_in_water_um2_per_um3": {"400 to 700 nm": 9.6, "700 to 1350 nm": 2.8}, "mean_interband_ε2_from_800_to_2500_nm": 64}, "ground_state": {"method": "r²SCAN", "program": "dft", "energy_above_hull_meV_per_atom": 122, "magnetic_order": "none"}, "notes_on_the_results": {"notes": ["The free electrons' plasma energy is 5.05 eV (5.9 at 28° from c, 5.0 at 39° from a and 4.1 along b). The plasmon is given for light polarised in the direction in which the crystal conducts best. With the transitions between bands, the lowest plasmon lies at 13.50 eV, where that polarisation's ε₁ rises through zero and ε₂, with the free electrons' part, is 0.45.", "For light polarised in the direction in which the crystal conducts best, the ε₂ of the transitions between bands is already over 1 at 0.3 eV, the lowest energy that is looked at, so no onset is given. A clear window, in which it stays under 1 just above the plasmon, is looked for only where the plasmon lies under 5 eV.", "At 633 nm, by axis, ε is −24 + 25i at 32° from c, −12 + 29i along b and −6.1 + 36i at 43° from a. Depending on the polarisation, the reflectance runs from 66 to 77%, a contrast of 11 points.", "The absorption of a small sphere of it in water has no strong, clear peak between 0.5 and 5 eV, but rises to 95 μm² per μm³ by 5 eV. The sphere's plasmon needs ε₁ near −3.5 and a small ε₂."]}, "run_times": {"this_property": ["r²SCAN single point with independent-particle optics (11 atoms, 324 k-points, 146 bands, k·p interpolation between the k-points): 64 s on 16 vCPUs (Intel Xeon)."]}}